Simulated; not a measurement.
{"formula": "SrMoON2", "space_group": "P1", "property": "Bader charges", "method": {"name": "r²SCAN, with Bader's analysis of the density", "program": "our DFT code", "known_error": "In our tests on over 100 crystals, our DFT code's and VASP's mean charges of an element differed by 0.01 e in the median, and by about 0.3 e at most, in perchlorates, where our DFT code's match a calculation with all the electrons."}, "notes": ["Sites are numbered by element in the order of the structure's list, and are given only where an element's atoms differ by 0.05 e or more.", "A Bader charge is not an oxidation state: in a salt it's usually smaller, and in an alloy it also counts how the atoms share the space.", "Our own script averages the atoms' charges, and gives any maximum of the density on a bond between two like atoms of a non-metal or metalloid to those atoms.", "The remaining notes are on the crystal's structure and ground state.", "The gap in r²SCAN is typically 20 to 30% too narrow, by our tests."], "values": {"mean_charges_e": {"Sr": 1.59, "Mo": 2.39, "O": -1.28, "N": -1.35}, "charges_of_unlike_sites_e": {"Mo1": 2.32, "Mo2": 2.37, "Mo3": 2.42, "Mo4": 2.45, "O1": -1.31, "O2": -1.27, "O3": -1.26, "O4": -1.28, "N1": -1.3, "N2": -1.27, "N3": -1.37, "N4": -1.4, "N5": -1.38, "N6": -1.4, "N7": -1.33, "N8": -1.34}, "mean_basin_volumes_Å3": {"Sr": 15.8, "Mo": 9.7, "O": 12.8, "N": 13.5}}, "structure": {"cell": {"a": 5.609, "b": 5.685, "c": 9.839, "alpha": 75.33, "beta": 74, "gamma": 61.17}, "sites": [["Sr", "1a", 0, 0, 0], ["Sr", "1a", 0.228, 0.2841, 0.2435], ["Sr", "1a", 0.4872, 0.5437, 0.4799], ["Sr", "1a", 0.7428, 0.7708, 0.7432], ["Mo", "1a", 0.1072, 0.1617, 0.6083], ["Mo", "1a", 0.3952, 0.3865, 0.8533], ["Mo", "1a", 0.6302, 0.6259, 0.103], ["Mo", "1a", 0.8351, 0.9329, 0.367], ["O", "1a", 0.2409, 0.7508, 0.2723], ["O", "1a", 0.2714, 0.1744, 0.7846], ["O", "1a", 0.4901, 0.0067, 0.0406], ["O", "1a", 0.775, 0.7118, 0.2703], ["N", "1a", 0.0112, 0.4991, 0.5287], ["N", "1a", 0.2674, 0.6978, 0.7444], ["N", "1a", 0.468, 0.5324, 0.0038], ["N", "1a", 0.5165, 1.0069, 0.5044], ["N", "1a", 0.7382, 0.2445, 0.2459], ["N", "1a", 0.7605, 0.2203, 0.7693], ["N", "1a", 0.9718, 0.5125, 0.0023], ["N", "1a", 0.9976, 0.0334, 0.498]], "relaxed_in": "r²SCAN", "starting_structure": "a calculated one from the Open Quantum Materials Database"}, "ground_state": {"method": "r²SCAN", "program": "our DFT code", "energy_above_hull_meV_per_atom": 0, "magnetic_order": "none"}, "run_times": {"this_property": ["Our DFT code, r²SCAN single point with Bader charges (20 atoms, 168 k-points): 23 s on 16 vCPUs (AMD EPYC)."]}}